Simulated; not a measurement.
{"formula": "RbScVBr6", "space_group": "P-31c", "property": "orbital make-up of the electronic states", "method": {"name": "r²SCAN+U+rVV10 (U = 1 eV on V), with Löwdin's projections of the states", "program": "our DFT code", "known_error": "In our tests on eleven compounds of Cr to Ni, VASP's U, which acts on other orbitals than our DFT code's, gave the d states 1 to 9 points more of the valence edge, in one made the lowest empty state another band's, and moved the d states' centre up by up to 0.4 eV and the anion's p down by up to 0.6 in the five where those were compared, while another choice of orbitals often changes a share by 10 to 60% of itself."}, "notes": ["Our DFT code projects the states on free atoms' orbitals, made orthogonal by Löwdin's method, and our own script averages over energy, so counts and shares are approximate.", "A shell's centre is the mean energy of the middle 80% of its filled states, over all its element's atoms, and its marks are the means around their 10% and 90% points. Its count includes its share of the bonds, so a formally empty shell has one too.", "Energies are from the valence-band top, and states are counted down to −17 eV. A shell may have gaps between its marks, so its centre is a mean and needn't be a level. Weight in a distant band can pull a mark far out, and the centre too.", "The U lowers the filled states of the shell that it acts on and raises the empty ones, so these figures depend on its size.", "The shares of the highest filled and the lowest empty state are means over any states that are degenerate with them. Those within 0.3 eV can differ, since a flatter band nearby can outweigh that state.", "The rest of the states lies in shells that aren't named, such as most elements' outer s, or in no orbital, as between the atoms. Most metals' empty p shells aren't projected on, so their neighbours' counts and shares take in part of that weight.", "The d shell of Sc is wide enough to take in part of the neighbours' states, so its weight in the filled states can be too high.", "These states are calculated without spin–orbit coupling, which would split Br 4p and Rb 4p.", "The remaining notes are on the crystal's structure and ground state.", "In our tests on five chlorides and bromides, the gap in r²SCAN with a U was up to 1.5 eV too narrow.", "r²SCAN+U+rVV10 can choose the wrong magnetic order, or give one to a crystal that really has none."], "caution": "The crystal's structure or ground state is in some doubt; see the notes after the results.", "values": {"filled_shells": {"Rb 4p": {"electrons_per_atom": 6.0, "centre_eV": -10.59, "lower_mark_eV": -10.6, "upper_mark_eV": -10.5}, "Sc 3d": {"electrons_per_atom": 1.5, "centre_eV": null, "lower_mark_eV": null, "upper_mark_eV": -2.3}, "V 3d": {"electrons_per_atom": 3.6, "centre_eV": -0.75, "lower_mark_eV": -3.5, "upper_mark_eV": 0.0}, "Br 4p": {"electrons_per_atom": 5.5, "centre_eV": -2.87, "lower_mark_eV": -4.1, "upper_mark_eV": -1.8}}, "shares_within_0.3_eV_of_the_valence_band_top_percent": {"V 3d": 84, "Br 4p": 14, "Sc 3d": 1, "the rest": 1}, "shares_within_0.3_eV_of_the_conduction_band_bottom_percent": {"Sc 3d": 87, "Br 4p": 8, "V 3d": 2, "the rest": 3}, "shares_of_the_highest_filled_state_percent": {"V 3d": 82, "Br 4p": 16, "Sc 3d": 1, "the rest": 1}, "shares_of_the_lowest_empty_state_percent": {"Sc 3d": 89, "Br 4p": 5, "the rest": 6}, "other_spins_edge_below_the_valence_band_top_eV": 1.6, "other_spins_edge_above_the_conduction_band_bottom_eV": 0.03, "top_and_bottom_have_opposite_spins": false}, "structure": {"cell": {"a": 6.788, "c": 15.26}, "sites": [["Rb", "2b", 0, 0, 0], ["Sc", "2c", "1/3", "2/3", 0.25], ["V", "2d", "2/3", "1/3", 0.25], ["Br", "12i", 0.0003, 0.3637, 0.6503]], "relaxed_in": "r²SCAN+U+rVV10 (U = 1 eV on V)", "starting_structure": "a calculated one from the Alexandria database"}, "ground_state": {"method": "r²SCAN+U+rVV10", "program": "our DFT code", "energy_above_hull_meV_per_atom": 35, "magnetic_order": "ferromagnetic", "kind_of_order_is_decided_in_this_method": false}, "notes_on_the_results": {"notes": ["Part of Sc 3d lies far down, among the s bands, which pull its lower mark down to −10.2 eV, and can pull its centre too, which comes out at −3.48 eV, so neither is given as a value.", "The highest energy at which Rb 4p holds most of the states is −10.53 eV, and the next band begins 5.85 eV above that.", "The remaining notes are on the crystal's structure and ground state.", "The magnetic order is undecided, since the lowest states are too close to rank with confidence."]}, "run_times": {"this_property": ["Our DFT code, r²SCAN+U+rVV10 single point with density of states (18 atoms, 75 k-points, 400-point k-mesh for the density of states, spin-polarised): 1.9 min on 16 vCPUs (Intel Xeon)."]}}